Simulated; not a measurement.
{"material": "amorphous Hf₆₁Ti₁₇Nb₁₂Ta₁₀ oxide", "family": "amorphous high-κ oxides", "design": {"base": "Hf", "second": "Nb", "second_percent": 12, "third": "Ti", "third_percent": 17, "fourth": "Ta", "fourth_percent": 10, "nitrogen": 0}, "nominal_atomic_percent": {"Hf": 19.61, "Nb": 3.86, "O": 67.85, "Ta": 3.22, "Ti": 5.47}, "method": "One cell of this glass, which learned potentials quenched from the melt and DFT then relaxed. One cell's values scatter about the glass's. Springs kept the hot anions from pairing. So fast a quench leaves more disorder than a real glass has, and the composition may really crystallise or unmix. VASP then calculated the cells in r²SCAN+rVV10 at one k-point, without spin. A cell counts as relaxed if no force is over 0.15 eV/Å. A learned potential proposes how the ions follow a strain or a field, and directions in which it slides are pinned. That can leave one cell's modulus a fifth too high. The moduli are Voigt's averages, an upper bound. Neighbours are counted within 1.32 times the cation's usual distance to its three nearest anions, and their means are over the cations. The mean bond length averages each kind of bond's median. The formation energy is from the elements' crystals and molecules, whose runs had their own cutoff and k-meshes, with no correction. The electrons' responses are plain r²SCAN's. The spectrum is of independent electrons on a finer mesh, with the empty bands raised by HSE06's shift. Tauc's line is fitted where α is 30,000 to 200,000 per cm, and no gap is given where it ends well below the cells' lowest transitions. The index is at 633 nm, from ε∞ in a finite field, with that spectrum's dispersion.", "check_against_measurements": {"summary": "Against measurements on dense films and bulk glasses of oxides and oxynitrides, this method's mean error, and its root-mean-square error in a change, were: density 1% low and 5% (45 cases); Young's modulus 18% low and 21% (29 cases); index 1% high and 3% (34 cases); dielectric constant κ 3% low and 37% (76 cases); Tauc gap 13% low and 23% (31 cases, and 1 with no value). Over amorphous materials of all sorts, they were 1% high and 2% for 50 bond lengths, and 1% high and 13% for 53 coordination numbers. No formation energy or thermal conductivity was compared.", "properties": {"density": {"bar": "met", "least_change_taken_as_resolved": "12%"}, "Young's modulus": {"bar": "missed, with an error in a change of 21% (23% among films), against a bar of 11% and 64% for predicting no change", "least_change_taken_as_resolved": "26%"}, "refractive index": {"bar": "missed, with an error in a change of 4.1% among films, against a bar of 3.5% and 19% for predicting no change", "least_change_taken_as_resolved": "7%"}, "dielectric constant κ": {"bar": "missed, with an error in a change of 37% (45% among films), against a bar of 15% and 90% for predicting no change", "least_change_taken_as_resolved": "57%"}, "Tauc gap": {"bar": "missed, with an error in a change of 23%, against a bar of 9% and 39% for predicting no change", "least_change_taken_as_resolved": "26%"}, "mean bond length": {"bar": "missed, with an error in a change of 2.7% among films, against a bar of 2% and 22% for predicting no change", "least_change_taken_as_resolved": "4%"}, "mean coordination number": {"bar": "missed, with an error in a change of 13% (15% among films), against a bar of 10% and 69% for predicting no change", "least_change_taken_as_resolved": "17%"}}}, "atoms_in_the_cell": {"Hf": 19, "Nb": 4, "O": 68, "Ta": 4, "Ti": 5}, "density_g_per_cm3": 7.99, "youngs_modulus_gpa": 145.74, "mean_coordination": 6.406, "mean_bond_length_angstrom": 2.071, "formation_energy_ev_per_atom": -3.458, "static_dielectric_constant": 19.748, "refractive_index": 2.182, "tauc_gap_ev": 4.52, "bulk_modulus_gpa": 123.249, "shear_modulus_gpa": 55.928, "electronic_dielectric_constant": 4.579, "hse06_gap_between_levels_at_gamma_ev": 4.255, "failures": [], "structure_from_the_learned_potential": {"cubic_cell_side_angstrom": 10.677, "positions_angstrom": {"Hf": [[10.231, 2.829, 0.082], [10.058, 5.143, 5.481], [6.311, 5.645, 5.353], [7.725, 7.972, 10.522], [1.253, 5.748, 8.281], [9.298, 0.064, 1.789], [6.161, 9.646, 5.554], [2.894, 4.459, 5.519], [9.135, 0.085, 5.097], [4.381, 8.049, 10.437], [3.341, 7.806, 6.522], [5.404, 2.346, 5.633], [1.843, 8.67, 1.628], [5.031, 5.954, 8.32], [2.303, 0.851, 0.46], [8.788, 7.718, 3.859], [3.08, 10.308, 4.133], [2.189, 4.957, 0.464], [10.163, 8.337, 7.132]], "Nb": [[10.596, 2.684, 7.584], [6.093, 0.421, 8.782], [8.137, 3.005, 3.301], [10.192, 6.514, 1.118]], "O": [[3.664, 7.679, 1.757], [7.862, 0.335, 8.483], [1.401, 7.58, 7.377], [4.647, 9.979, 2.536], [6.877, 3.503, 4.705], [1.85, 1.004, 4.945], [0.075, 0.561, 0.306], [10.108, 1.475, 6.26], [3.941, 7.874, 8.444], [9.137, 1.294, 3.496], [0.114, 9.769, 5.785], [10.452, 4.15, 9.056], [6.261, 2.191, 2.396], [3.029, 4.343, 2.127], [3.612, 1.283, 9.551], [2.331, 4.076, 9.207], [10.58, 7.192, 5.189], [3.921, 1.628, 1.548], [8.769, 2.096, 1.256], [8.876, 6.308, 10.128], [1.961, 10.632, 2.28], [10.104, 6.333, 3.071], [7.206, 0.703, 5.454], [1.193, 4.883, 4.387], [9.528, 3.764, 4.172], [2.746, 9.755, 6.287], [5.041, 4.439, 6.213], [3.712, 6.103, 10.272], [4.106, 3.222, 4.199], [5.398, 4.137, 0.969], [4.938, 4.023, 8.945], [6.067, 7.956, 1.234], [8.364, 8.938, 5.823], [8.519, 9.858, 0.145], [5.47, 6.116, 3.588], [9.582, 9.523, 3.409], [2.782, 9.476, 0.015], [9.929, 6.23, 7.548], [6.827, 8.438, 3.895], [0.972, 6.381, 10.143], [0.985, 4.242, 6.715], [0.252, 10.002, 8.232], [3.12, 5.661, 7.309], [7.838, 4.297, 2.017], [1.896, 8.542, 3.7], [9.049, 3.92, 6.944], [5.569, 9.957, 10.39], [6.304, 1.623, 10.529], [1.531, 2.717, 0.484], [0.003, 8.42, 0.959], [6.149, 7.2, 9.537], [3.413, 2.714, 6.589], [5.374, 7.073, 6.447], [8.472, 7.389, 1.706], [2.936, 6.471, 4.927], [7.998, 3.794, 9.877], [4.764, 0.53, 4.979], [8.899, 8.62, 8.749], [7.28, 10.519, 2.138], [1.536, 1.733, 7.839], [9.757, 1.758, 9.03], [7.038, 5.501, 7.679], [1.494, 6.544, 1.928], [5.677, 9.787, 7.478], [4.416, 8.681, 4.688], [5.511, 1.853, 7.666], [8.241, 6.093, 5.064], [10.637, 4.623, 1.0]], "Ta": [[5.727, 0.463, 1.436], [8.594, 5.045, 8.567], [5.192, 7.851, 2.915], [3.606, 2.827, 8.481]], "Ti": [[4.403, 3.27, 2.333], [1.364, 0.278, 6.503], [6.899, 3.283, 0.652], [1.329, 6.703, 3.869], [9.539, 10.435, 9.313]]}}, "structure_relaxed_by_dft": {"cubic_cell_side_angstrom": 10.651, "positions_angstrom": {"Hf": [[10.2, 2.823, 0.087], [10.032, 5.128, 5.465], [6.308, 5.611, 5.347], [7.669, 7.972, 10.509], [1.264, 5.747, 8.263], [9.296, 0.049, 1.784], [6.163, 9.61, 5.529], [2.889, 4.451, 5.498], [9.137, 0.096, 5.076], [4.359, 8.004, 10.41], [3.346, 7.79, 6.501], [5.401, 2.34, 5.625], [1.829, 8.65, 1.623], [5.019, 5.912, 8.285], [2.297, 0.856, 0.473], [8.751, 7.698, 3.839], [3.075, 10.293, 4.117], [2.166, 4.928, 0.467], [10.135, 8.318, 7.092]], "Nb": [[10.583, 2.684, 7.572], [6.05, 0.405, 8.759], [8.121, 2.984, 3.28], [10.145, 6.503, 1.111]], "O": [[3.632, 7.642, 1.748], [7.823, 0.348, 8.434], [1.397, 7.565, 7.33], [4.624, 9.933, 2.526], [6.865, 3.5, 4.705], [1.83, 1.016, 4.924], [0.093, 0.593, 0.323], [10.092, 1.489, 6.241], [3.922, 7.84, 8.429], [9.165, 1.296, 3.472], [0.135, 9.742, 5.749], [10.437, 4.15, 9.036], [6.246, 2.17, 2.411], [3.024, 4.347, 2.136], [3.634, 1.262, 9.544], [2.331, 4.081, 9.167], [10.549, 7.182, 5.174], [3.918, 1.626, 1.566], [8.722, 2.085, 1.254], [8.84, 6.313, 10.111], [1.95, 10.61, 2.283], [10.066, 6.302, 3.066], [7.205, 0.706, 5.428], [1.186, 4.874, 4.375], [9.5, 3.748, 4.163], [2.75, 9.743, 6.263], [5.039, 4.429, 6.246], [3.692, 6.066, 10.251], [4.112, 3.239, 4.205], [5.392, 4.125, 0.981], [4.934, 3.994, 8.947], [6.031, 7.9, 1.234], [8.346, 8.921, 5.796], [8.482, 9.857, 0.132], [5.451, 6.06, 3.58], [9.571, 9.492, 3.402], [2.778, 9.462, 0.024], [9.912, 6.221, 7.535], [6.796, 8.399, 3.874], [0.957, 6.376, 10.128], [0.993, 4.242, 6.705], [0.226, 9.992, 8.181], [3.125, 5.667, 7.275], [7.83, 4.29, 2.007], [1.898, 8.523, 3.7], [9.034, 3.909, 6.937], [5.583, 9.904, 10.369], [6.29, 1.607, 10.517], [1.544, 2.735, 0.463], [10.632, 8.426, 0.949], [6.125, 7.169, 9.505], [3.397, 2.709, 6.559], [5.368, 7.06, 6.414], [8.44, 7.403, 1.706], [2.936, 6.456, 4.897], [8.012, 3.777, 9.86], [4.759, 0.531, 4.96], [8.856, 8.601, 8.718], [7.275, 10.477, 2.158], [1.558, 1.729, 7.845], [9.732, 1.756, 9.007], [7.028, 5.487, 7.645], [1.469, 6.535, 1.924], [5.633, 9.763, 7.448], [4.405, 8.662, 4.677], [5.465, 1.846, 7.655], [8.228, 6.084, 5.058], [10.597, 4.612, 0.994]], "Ta": [[5.72, 0.449, 1.446], [8.584, 5.046, 8.55], [5.149, 7.798, 2.921], [3.599, 2.8, 8.456]], "Ti": [[4.397, 3.276, 2.342], [1.379, 0.283, 6.489], [6.891, 3.268, 0.633], [1.318, 6.693, 3.868], [9.477, 10.401, 9.265]]}}, "run_times": ["melt and quench on the learned potential PET-MAD-S 1.6 (with VASP's single points, to correct its pressure), 6 runs (99 to 103 atoms): 6,605 to 9,745 s each on 4 vCPUs (AMD EPYC).", "r²SCAN+rVV10 relaxation in VASP, 6 runs (99 to 103 atoms): 577 to 2,029 s each on 16 vCPUs (AMD EPYC).", "r²SCAN response to a field in VASP, 4 runs (99 to 103 atoms): 1,761 to 3,151 s each on 16 vCPUs (AMD EPYC, Intel Xeon).", "r²SCAN+rVV10 force constants in VASP, 4 runs (99 to 103 atoms): 647 to 3,408 s each on 16 vCPUs (AMD EPYC, Intel Xeon).", "r²SCAN+rVV10 elastic constants in VASP, 6 runs (99 to 103 atoms): 1,061 to 3,036 s each on 16 vCPUs (AMD EPYC).", "HSE06 levels in VASP, 4 runs (99 to 103 atoms): 232 to 411 s each on 16 vCPUs (AMD EPYC).", "r²SCAN optical spectrum in VASP, 4 runs (99 to 103 atoms): 620 to 3,071 s each on 16 vCPUs (AMD EPYC)."]}